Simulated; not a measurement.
{"formula": "TbRhSi3", "space_group": "I4mm", "property": "Seebeck coefficient against doping and temperature", "of": {"carriers": "electrons"}, "method": {"name": "Boltzmann equation at a constant relaxation time, on r²SCAN's bands with spin–orbit coupling", "program": "VASP 6.6.1 and BoltzTraP2 26.3.1", "known_error": "In our tests on six undoped semimetals at 300 K, it had the wrong sign in four, and missed the measured coefficients by 9 to 177 μV/K. In later tests with our DFT code on ScAs and WSi₂, whose bands overlap by over 1 eV, it had the right signs, and missed their small coefficients by up to 7 μV/K. Our only test on a doped crystal whose bands overlap by over 0.1 eV in r²SCAN was Cu₃SbSe₄, which is really a semiconductor, and there it missed measured coefficients by up to 340 μV/K."}, "notes": ["The bands are VASP's, with its own PAW files, since our DFT code can't give spin–orbit coupling with the PAW files that we made to hold 4f in the core. So their gap without the coupling can differ from the ground state's.", "Each mass is that of one parabolic band with as many electrons and the same conductivity or Seebeck coefficient. Those are of the electrons alone, and count the undoped crystal's own among them.", "The values without an axis are for grains of all orientations side by side.", "While one sign of carrier conducts, the coefficient depends on how the relaxation time changes with energy, and not on its length. The second set of values has scattering in proportion to the density of states, which in doped crystals missed measurements by more, nearly always falling short, and sometimes had the wrong sign. Among undoped semimetals it had the measured sign in CoSi, NbP, NbAs, TaAs and ScAs, but on r²SCAN's bands not in Fe₂VAl.", "Doping only moves the Fermi level in the static crystal's bands, which is crude at 10²¹ per cm³. Phonon drag and polarons are left out, and whether the crystal can be so doped or so heated isn't calculated.", "The remaining notes are on the crystal's structure and ground state.", "Tb is calculated as trivalent, with its 4f electrons held in the core, so their moment and levels are left out. Its PAW file is pslibrary's, regenerated with an added f projector that was set by agreement with VASP."], "caution": "Some of these results are doubtful; see the notes after them.", "structure": {"cell": {"a": 4.156, "c": 9.76}, "sites": [["Tb", "2a", 0, 0, 0], ["Rh", "2a", 0, 0, 0.3452], ["Si", "2a", 0, 0, 0.5829], ["Si", "4b", 0, 0.5, 0.2337]], "relaxed_in": "r²SCAN", "starting_structure": "a calculated one from the Materials Project"}, "values": {"net_doping_per_cm3": [1e+18, 1e+19, 1e+20, 1e+21], "seebeck_coefficient_microvolt_per_K": {"300 K": [3, 3, 3, 4], "600 K": [5, 5, 5, 4], "900 K": [5, 5, 5, 4]}, "seebeck_coefficient_with_scattering_by_density_of_states_microvolt_per_K": {"300 K": [8, 8, 8, 7], "600 K": [12, 12, 12, 11], "900 K": [13, 13, 13, 11]}, "seebeck_coefficient_by_axis_microvolt_per_K": {"a": {"300 K": [2, 2, 2, 3], "600 K": [2, 2, 2, 2], "900 K": [1, 1, 1, 0]}, "c": {"300 K": [6, 6, 6, 6], "600 K": [12, 12, 12, 11], "900 K": [17, 17, 17, 16]}}, "conductivity_over_relaxation_time_1e18_per_ohm_m_s": {"300 K": [390, 390, 390, 380], "600 K": [390, 390, 390, 390], "900 K": [400, 390, 390, 390]}, "conductivity_over_relaxation_time_by_axis_1e18_per_ohm_m_s": {"a": {"300 K": [430, 430, 430, 420], "600 K": [430, 430, 430, 420], "900 K": [430, 430, 430, 420]}, "c": {"300 K": [330, 330, 330, 310], "600 K": [330, 330, 330, 310], "900 K": [330, 330, 330, 320]}}, "undoped_seebeck_coefficient_microvolt_per_K": {"300 K": 3, "600 K": 5, "900 K": 5}, "undoped_seebeck_coefficient_with_scattering_by_density_of_states_microvolt_per_K": {"300 K": 8, "600 K": 12, "900 K": 13}, "undoped_seebeck_coefficient_by_axis_microvolt_per_K": {"a": {"300 K": 2, "600 K": 2, "900 K": 1}, "c": {"300 K": 6, "600 K": 12, "900 K": 17}}, "undoped_conductivity_over_relaxation_time_1e18_per_ohm_m_s": {"300 K": 390, "600 K": 390, "900 K": 400}, "undoped_conductivity_over_relaxation_time_by_axis_1e18_per_ohm_m_s": {"a": {"300 K": 430, "600 K": 430, "900 K": 430}, "c": {"300 K": 330, "600 K": 330, "900 K": 330}}, "undoped_carriers_of_each_sign_per_cm3": {"300 K": 3.8e+21, "600 K": 3.8e+21, "900 K": 3.8e+21}, "fermi_level_above_the_conduction_band_bottom_eV": {"300 K": [1.19, 1.19, 1.2, 1.25], "600 K": [1.19, 1.19, 1.19, 1.25], "900 K": [1.19, 1.19, 1.19, 1.24]}, "conductivity_mass_in_electron_masses": {"300 K": [0.49, 0.49, 0.49, 0.52], "600 K": [0.49, 0.49, 0.5, 0.52], "900 K": [0.5, 0.5, 0.5, 0.53]}, "seebeck_mass_in_electron_masses": {"300 K": [0.75, 0.75, 0.75, 0.79], "600 K": [0.76, 0.76, 0.76, 0.8], "900 K": [0.77, 0.77, 0.78, 0.81]}, "overlap_of_these_bands_eV": 2.03}, "ground_state": {"method": "r²SCAN", "program": "our DFT code", "energy_above_hull_meV_per_atom": 6, "magnetic_order_without_4f_moments": "none"}, "notes_on_the_results": {"notes": ["The undoped crystal's own electrons and holes change the coefficient by 10 μV/K or more up to 10²¹ per cm³ at 300 K, up to 10²¹ at 600 K and up to 10²¹ at 900 K, and the second set's often at heavier doping and lower temperature too. Those values, of which some even have their sign reversed, hang on the overlap, and on giving electrons and holes the same relaxation time. In our DFT code and without spin–orbit coupling, HSE06 gives these bands no gap.", "The bands have an overlap of 2.03 eV, against an overlap of 2.03 eV without spin–orbit coupling. A narrow gap or an overlap can change much with the method, and these results with it. The 4f electrons of Tb are held in the core. That leaves out their moments, which would scatter the carriers, and their levels, which may lie in the gap and trap them.", "Within 0.3 eV of their bottom, the conduction bands have minima at a point near k = (0.28, 0.02, 0.01) (4 valleys, in one spin–orbit branch) and at a point near k = (0.28, 0.01, 0) (4 valleys, in one spin–orbit branch, 0.05 eV higher). Here k is in the reciprocal axes of the conventional cell. Valleys with a barrier of under 15 meV between them count as one. Where the coupling parts the spins, a valley that is named for a point may lie beside it.", "BoltzTraP2 interpolated the bands from 819 k-points that symmetry leaves distinct, and misses further points in and around the overlap by about 7 meV.", "If the real crystal has a gap, even HSE06 may leave it too narrow or closed, since the structure was relaxed without one, which can move the bonds that set it.", "The undoped values hang on the overlap, and the coefficient above all on the assumption that electrons and holes have the same relaxation time.", "No doping that was calculated gives the coefficient the carriers' own sign, so they have no power factor."]}, "run_times": {"this_property": ["VASP, r²SCAN single point, 2 runs (5 atoms): 23 s (75 k-points, light settings) and 44 s (512 k-points) on 4 vCPUs.", "VASP, r²SCAN single point with band energies (5 atoms, 512 k-points, bands at 153 k-points): 95 s on 4 vCPUs (Intel Xeon).", "VASP, r²SCAN+SOC single point with band energies, 4 runs (5 atoms, 600 k-points): from 11 min (bands at 60 k-points) to 21 min (bands at 269 k-points) on 16 vCPUs (AMD EPYC), summing to 72 min.", "BoltzTraP2, band interpolation and Boltzmann transport (5 atoms, 14 bands, 819 irreducible k-points): 45 s on 4 vCPUs (AMD EPYC).", "BoltzTraP2, band interpolation and search for valleys (5 atoms, 14 bands, 819 irreducible k-points): 37 s on 4 vCPUs (AMD EPYC).", "Together these used 20 vCPU-hours."]}}